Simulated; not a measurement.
{"material": "Al₃Sc(111) on ZrSi₂(111) (C49 structure)", "family": "metal films on silicides and a germanide", "design": {"metal": "Al3Sc(111)", "substrate": "ZrSi2(111)"}, "interface": "Al₃Sc(111) on ZrSi₂(111) (C49 structure)", "metal_structure": "L1₂", "model": "A clean film on a clean face, at 0 K. It is strained to a common cell with at least six of its atoms to a layer, and never to a smaller one or a multiple of that, even where the two lattices match, so it usually meets the face at many different sites. The work of adhesion is the work to part them, or twice the metal's surface energy if that is less. The contact angle follows from it by the Young–Dupré equation.", "method": "r²SCAN+rVV10 with PAW at 450 eV, in the DFT code. The learned potential PET-MAD searched for the face's reconstruction and the film's placing, and DFT relaxed the lowest that it found, with the ceramic's lower half held and the film's outer layers rigid. There is no dipole correction. Each material's crystal and surface energy, and an insulator's band edges, were calculated once beforehand, and aren't among this design's timed runs.", "check_against_measurements": {"summary": "No measurement of wetting was found for these crystals, so the values are unchecked. On insulating oxides and halides, the same method's changes were 0.73 J/m² off, against 0.84 for predicting none.", "properties": {}}, "warnings": ["The film is perfectly ordered, and none of its elements is let gather at a face. Its contact angle is only formal."], "work_of_adhesion_J_per_m2": 2.06, "work_to_part_J_per_m2": 2.06, "work_to_part_before_sides_relax_J_per_m2": 2.42, "work_to_part_by_PET_MAD_J_per_m2": 1.85, "given_back_as_sides_relax_J_per_m2": {"film": 0.09, "ceramic": 0.26}, "contact_angle_degrees": 68, "metal_surface_energy_J_per_m2": 1.5, "ceramic_surface_energy_mean_of_both_faces_J_per_m2": 1.85, "first_layer_above_highest_ceramic_atom_angstrom": 1.89, "first_layer_to_nearest_ceramic_atom": {"Al–Si": {"least_angstrom": 2.44, "mean_angstrom": 2.61, "film_atoms": 12, "film_atoms_near_the_least": 11, "near_means_within_angstrom": 0.35}, "Al–Zr": {"least_angstrom": 2.97, "mean_angstrom": 3.33, "film_atoms": 12, "film_atoms_near_the_least": 7, "near_means_within_angstrom": 0.35}, "Sc–Si": {"least_angstrom": 2.65, "mean_angstrom": 2.71, "film_atoms": 4, "film_atoms_near_the_least": 4, "near_means_within_angstrom": 0.35}, "Sc–Zr": {"least_angstrom": 3.16, "mean_angstrom": 3.53, "film_atoms": 4, "film_atoms_near_the_least": 2, "near_means_within_angstrom": 0.35}}, "in_the_top_angstrom_of_a_cell_of_the_bare_face": "3 Si and 1 Zr", "area_angstrom2": 117.1, "film_principal_strains": [0.0255, -0.0093], "angle_as_laid_between_film_shortest_in_plane_bond_and_face_shortest_repeat_degrees": 18.8, "k_mesh": [3, 2, 1], "crystals": ["ZrSi₂ is indexed in Cmcm, with a = 3.685 Å, b = 14.809 Å, c = 3.661 Å, as DFT relaxed it. It started from the Crystallography Open Database's entry 1532424, which PET-MAD relaxed first.", "Al₃Sc is indexed in Pm-3m, with a = 4.079 Å, as DFT relaxed it. It started from the Materials Project's entry mp-2121, which PET-MAD relaxed first."], "structure_relaxed_by_PET_MAD": {"cell_angstrom": [[-8.52, -5.117, 0.0], [5.851, -10.234, 0.0], [0.0, 0.0, 29.389]], "elements": ["Si", "Si", "Si", "Zr", "Zr", "Zr", "Zr", "Zr", "Zr", "Si", "Si", "Si", "Si", "Si", "Si", "Si", "Si", "Si", "Si", "Si", "Si", "Zr", "Zr", "Zr", "Zr", "Zr", "Zr", "Si", "Si", "Si", "Si", "Si", "Si", "Si", "Si", "Si", "Si", "Si", "Si", "Zr", "Zr", "Zr", "Zr", "Zr", "Zr", "Si", "Si", "Si", "Si", "Si", "Si", "Si", "Si", "Si", "Si", "Si", "Si", "Zr", "Zr", "Zr", "Zr", "Zr", "Zr", "Si", "Si", "Si", "Si", "Si", "Si", "Si", "Si", "Si", "Al", "Al", "Al", "Al", "Al", "Al", "Al", "Al", "Al", "Al", "Al", "Al", "Sc", "Sc", "Sc", "Sc", "Al", "Al", "Al", "Al", "Al", "Al", "Al", "Al", "Al", "Al", "Al", "Al", "Sc", "Sc", "Sc", "Sc", "Al", "Al", "Al", "Al", "Al", "Al", "Al", "Al", "Al", "Al", "Al", "Al", "Sc", "Sc", "Sc", "Sc", "Al", "Al", "Al", "Al", "Al", "Al", "Al", "Al", "Al", "Al", "Al", "Al", "Sc", "Sc", "Sc", "Sc"], "positions_angstrom": [[-1.067, -5.688, 5.5], [-0.177, -0.57, 5.5], [-1.956, -10.805, 5.5], [-2.354, -8.146, 5.911], [-1.464, -3.029, 5.911], [-3.244, -13.263, 5.911], [1.462, -4.892, 6.624], [-6.168, -4.892, 6.624], [0.572, -10.009, 6.624], [1.174, -2.22, 6.432], [-0.605, -12.455, 6.432], [0.284, -7.338, 6.432], [-4.032, -6.521, 7.407], [2.708, -11.639, 7.407], [3.598, -6.521, 7.407], [-4.505, -9.086, 7.355], [-3.615, -3.969, 7.355], [3.125, -9.086, 7.355], [-0.222, -3.225, 8.207], [-2.002, -13.459, 8.207], [-1.112, -8.342, 8.207], [-1.493, -5.656, 8.326], [-0.603, -0.539, 8.326], [-2.383, -10.773, 8.326], [-6.134, -7.456, 9.08], [0.607, -12.574, 9.08], [1.496, -7.456, 9.08], [1.238, -4.783, 9.236], [-6.392, -4.783, 9.236], [0.348, -9.9, 9.236], [-4.033, -9.137, 9.956], [-3.144, -4.02, 9.956], [3.597, -9.137, 9.956], [-3.597, -6.577, 9.958], [3.144, -11.694, 9.958], [-4.486, -11.694, 9.958], [-7.946, -5.824, 10.756], [-1.208, -10.924, 10.772], [-0.322, -5.807, 10.818], [-1.49, -8.246, 10.933], [-0.603, -3.135, 10.896], [-2.389, -13.374, 10.9], [2.403, -4.971, 11.687], [-5.238, -4.969, 11.682], [1.508, -10.082, 11.688], [-6.454, -7.396, 11.77], [0.25, -12.52, 11.787], [1.163, -7.374, 11.83], [-3.139, -6.637, 12.458], [-2.296, -1.54, 12.472], [-4.007, -11.746, 12.45], [-3.606, -9.199, 12.464], [-2.716, -4.072, 12.409], [4.04, -9.231, 12.446], [0.7, -3.325, 13.454], [-1.243, -13.486, 13.451], [-0.042, -8.45, 13.599], [0.239, -0.684, 13.429], [-1.451, -10.743, 13.476], [-0.703, -5.674, 13.599], [-5.194, -7.54, 14.129], [1.482, -12.822, 14.132], [2.512, -7.573, 14.173], [1.964, -4.91, 14.651], [-5.998, -4.896, 14.677], [1.448, -10.142, 14.538], [-2.088, -7.886, 14.71], [-1.428, -2.713, 14.526], [-3.199, -12.287, 14.793], [-3.578, -5.258, 14.534], [4.358, -9.436, 14.822], [-3.676, -9.756, 14.892], [-11.1, -14.023, 17.033], [-8.259, -9.014, 16.551], [-8.104, -19.03, 16.826], [-5.47, -14.024, 16.877], [-12.562, -11.557, 16.783], [-3.79, -16.647, 16.685], [-9.66, -16.64, 16.629], [-6.858, -11.545, 16.801], [-9.746, -11.493, 16.703], [-6.848, -6.488, 16.642], [-6.744, -16.61, 16.763], [-4.081, -11.55, 16.98], [-5.408, -8.997, 16.933], [-11.092, -8.951, 16.766], [-2.447, -14.115, 16.81], [-8.33, -14.03, 16.681], [-5.423, -10.68, 19.215], [-11.123, -10.668, 19.139], [-2.461, -15.795, 19.136], [-8.194, -15.791, 19.096], [-6.882, -8.068, 19.165], [-6.719, -18.322, 19.169], [-3.949, -13.236, 19.166], [-9.64, -13.203, 19.183], [-4.003, -8.07, 19.212], [-9.703, -8.096, 19.131], [-1.066, -13.193, 19.145], [-6.837, -13.229, 19.182], [-8.274, -10.634, 19.134], [-5.472, -5.51, 19.159], [-5.319, -15.8, 19.148], [-2.528, -10.666, 19.227], [-5.441, -7.229, 21.534], [-5.313, -17.464, 21.534], [-2.516, -12.346, 21.534], [-8.238, -12.346, 21.534], [-3.978, -9.788, 21.534], [-9.701, -9.788, 21.534], [-1.053, -14.905, 21.534], [-6.776, -14.905, 21.534], [-6.84, -9.788, 21.534], [-12.562, -9.788, 21.534], [-3.914, -14.905, 21.534], [-9.637, -14.905, 21.534], [-11.1, -12.346, 21.534], [-8.302, -7.229, 21.534], [-8.174, -17.464, 21.534], [-5.377, -12.346, 21.534], [-11.078, -14.052, 23.889], [-8.281, -8.935, 23.889], [-8.153, -19.17, 23.889], [-5.356, -14.052, 23.889], [-12.541, -11.494, 23.889], [-3.893, -16.611, 23.889], [-9.616, -16.611, 23.889], [-6.818, -11.494, 23.889], [-9.68, -11.494, 23.889], [-6.882, -6.376, 23.889], [-6.754, -16.611, 23.889], [-3.957, -11.494, 23.889], [-5.42, -8.935, 23.889], [-11.142, -8.935, 23.889], [-2.494, -14.052, 23.889], [-8.217, -14.052, 23.889]]}, "structure_relaxed_by_DFT": {"cell_angstrom": [[-8.52, -5.117, 0.0], [5.851, -10.234, 0.0], [0.0, 0.0, 29.389]], "elements": ["Si", "Si", "Si", "Zr", "Zr", "Zr", "Zr", "Zr", "Zr", "Si", "Si", "Si", "Si", "Si", "Si", "Si", "Si", "Si", "Si", "Si", "Si", "Zr", "Zr", "Zr", "Zr", "Zr", "Zr", "Si", "Si", "Si", "Si", "Si", "Si", "Si", "Si", "Si", "Si", "Si", "Si", "Zr", "Zr", "Zr", "Zr", "Zr", "Zr", "Si", "Si", "Si", "Si", "Si", "Si", "Si", "Si", "Si", "Si", "Si", "Si", "Zr", "Zr", "Zr", "Zr", "Zr", "Zr", "Si", "Si", "Si", "Si", "Si", "Si", "Si", "Si", "Si", "Al", "Al", "Al", "Al", "Al", "Al", "Al", "Al", "Al", "Al", "Al", "Al", "Sc", "Sc", "Sc", "Sc", "Al", "Al", "Al", "Al", "Al", "Al", "Al", "Al", "Al", "Al", "Al", "Al", "Sc", "Sc", "Sc", "Sc", "Al", "Al", "Al", "Al", "Al", "Al", "Al", "Al", "Al", "Al", "Al", "Al", "Sc", "Sc", "Sc", "Sc", "Al", "Al", "Al", "Al", "Al", "Al", "Al", "Al", "Al", "Al", "Al", "Al", "Sc", "Sc", "Sc", "Sc"], "positions_angstrom": [[-1.067, -5.688, 5.5], [-0.177, -0.57, 5.5], [-1.956, -10.805, 5.5], [-2.354, -8.146, 5.911], [-1.464, -3.029, 5.911], [-3.244, -13.263, 5.911], [1.462, -4.892, 6.624], [-6.168, -4.892, 6.624], [0.572, -10.009, 6.624], [1.174, -2.22, 6.432], [-0.605, -12.455, 6.432], [0.284, -7.338, 6.432], [-4.032, -6.521, 7.407], [2.708, -11.639, 7.407], [3.598, -6.521, 7.407], [-4.505, -9.086, 7.355], [-3.615, -3.969, 7.355], [3.125, -9.086, 7.355], [-0.222, -3.225, 8.207], [-2.002, -13.459, 8.207], [-1.112, -8.342, 8.207], [-1.493, -5.656, 8.326], [-0.603, -0.539, 8.326], [-2.383, -10.773, 8.326], [-6.134, -7.456, 9.08], [0.607, -12.574, 9.08], [1.496, -7.456, 9.08], [1.238, -4.783, 9.236], [-6.392, -4.783, 9.236], [0.348, -9.9, 9.236], [-4.033, -9.137, 9.956], [-3.144, -4.02, 9.956], [3.597, -9.137, 9.956], [-3.597, -6.577, 9.958], [3.144, -11.694, 9.958], [-4.486, -11.694, 9.958], [-7.93, -5.816, 10.753], [-1.185, -10.932, 10.766], [-0.302, -5.817, 10.808], [-1.48, -8.257, 10.938], [-0.592, -3.15, 10.882], [-2.378, -13.38, 10.896], [2.385, -4.965, 11.705], [-5.242, -4.971, 11.673], [1.516, -10.091, 11.711], [-6.48, -7.39, 11.771], [0.268, -12.515, 11.792], [1.156, -7.373, 11.849], [-3.146, -6.652, 12.466], [-2.264, -1.55, 12.489], [-4.024, -11.754, 12.466], [-3.609, -9.217, 12.477], [-2.704, -4.088, 12.403], [4.034, -9.221, 12.447], [0.65, -3.295, 13.446], [-1.227, -13.47, 13.428], [-0.056, -8.465, 13.579], [0.275, -0.67, 13.448], [-1.422, -10.776, 13.448], [-0.689, -5.693, 13.574], [-5.227, -7.532, 14.132], [1.524, -12.84, 14.148], [2.494, -7.567, 14.192], [1.88, -4.882, 14.653], [-5.934, -4.858, 14.63], [1.377, -10.14, 14.561], [-2.048, -7.8, 14.775], [-1.45, -2.643, 14.596], [-3.203, -12.212, 14.83], [-3.485, -5.28, 14.555], [4.402, -9.364, 14.82], [-3.583, -9.671, 14.907], [-11.059, -14.014, 17.044], [-8.223, -8.993, 16.642], [-8.067, -19.042, 16.834], [-5.418, -13.994, 16.878], [-12.537, -11.564, 16.786], [-3.758, -16.592, 16.692], [-9.612, -16.612, 16.674], [-6.847, -11.538, 16.809], [-9.689, -11.488, 16.732], [-6.8, -6.448, 16.613], [-6.715, -16.604, 16.773], [-4.041, -11.529, 17.014], [-5.392, -9.01, 16.916], [-11.06, -8.929, 16.766], [-2.432, -14.043, 16.814], [-8.252, -14.05, 16.762], [-5.407, -10.667, 19.223], [-11.108, -10.659, 19.15], [-2.441, -15.767, 19.145], [-8.168, -15.802, 19.127], [-6.862, -8.073, 19.164], [-6.684, -18.319, 19.184], [-3.932, -13.227, 19.183], [-9.613, -13.216, 19.214], [-4.0, -8.06, 19.212], [-9.679, -8.098, 19.15], [-1.04, -13.182, 19.158], [-6.8, -13.227, 19.194], [-8.256, -10.651, 19.121], [-5.446, -5.497, 19.134], [-5.297, -15.792, 19.122], [-2.508, -10.654, 19.217], [-5.427, -7.233, 21.533], [-5.299, -17.468, 21.533], [-2.502, -12.351, 21.533], [-8.224, -12.351, 21.533], [-3.965, -9.792, 21.533], [-9.687, -9.792, 21.533], [-1.039, -14.909, 21.533], [-6.762, -14.909, 21.533], [-6.826, -9.792, 21.533], [-12.548, -9.792, 21.533], [-3.9, -14.909, 21.533], [-9.623, -14.909, 21.533], [-11.086, -12.351, 21.533], [-8.288, -7.233, 21.533], [-8.16, -17.468, 21.533], [-5.363, -12.351, 21.533], [-11.064, -14.056, 23.888], [-8.267, -8.939, 23.888], [-8.139, -19.174, 23.888], [-5.342, -14.056, 23.888], [-12.527, -11.498, 23.888], [-3.879, -16.615, 23.888], [-9.602, -16.615, 23.888], [-6.804, -11.498, 23.888], [-9.666, -11.498, 23.888], [-6.869, -6.381, 23.888], [-6.74, -16.615, 23.888], [-3.943, -11.498, 23.888], [-5.406, -8.939, 23.888], [-11.128, -8.939, 23.888], [-2.48, -14.056, 23.888], [-8.203, -14.056, 23.888]]}, "notes_on_the_results": {"warnings": ["Relaxed from where they part, the two sides would give 2.16 J/m². The work to part is less, since a side lies lower when it's relaxed as it was first made."]}, "run_times": ["search of a film's placings with PET-MAD (136 atoms): 112 s on 16 vCPUs (AMD EPYC).", "r²SCAN+rVV10 relaxation of a slab, 5 runs (64 to 136 atoms): 49 to 779 s each on 16 vCPUs (AMD EPYC, Intel Xeon)."]}